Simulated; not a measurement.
{"material": "amorphous Be₀.₉Ta₀.₁O₁.₁₅ on 4H-SiC", "family": "amorphous insulators on GaN and silicon carbide", "design": {"channel": "4H-SiC", "host": "Be", "guest": "Ta", "share": 0.1, "nitrogen": 0}, "what": "one periodic stack of amorphous Be₀.₉Ta₀.₁O₁.₁₅ and 4H-SiC(0001), with two interfaces", "formula": "Be54Ta6C120H24O81Si120", "method": "Quenched from the melt with the learned potential PET-MAD, and partly relaxed in r²SCAN with the channel's inner planes held. The barriers use this stack's line-up, HSE06 edges for the channel, and dielectric-dependent PBE0 edges for the vibrating glass. The channel is two mirrored halves, whose backs are capped with hydrogen and face each other across a gap.", "check_against_measurements": {"summary": "Barriers for holes were compared with 18 photoemission values from three groups, mostly of simple oxides on GaN. A change of insulator within one group's values was 0.63 eV off, against 1.03 eV for predicting no change, but among the metal oxides alone it was hardly better than predicting no change. Barriers for electrons failed the same check (1.6 eV off, no better than no change), and oxynitrides, the interface's own dipole and the other properties are unchecked.", "properties": {"barrier for holes": {"bar": "missed, with an error in a change of 0.63 eV, where 0.5 was allowed and predicting no change gives 1.03", "least_change_taken_as_resolved": "0.65 eV"}}, "failed": {"barrier for electrons": "an error in a change of 1.63 eV, against a bar of 0.50 and 1.60 for predicting no change"}}, "known_limit": "Against 12 measured cases on GaN and SiC, ten of this method's conduction edges were within about 0.8 eV, as often high as low. MgO's was about 3 eV too low, and that of an oxide of Al and Ti 1.5 eV too high. So a change in the barrier for electrons between insulators was no better than predicting none.", "caveats": ["By our own rule, a cell is partly crystallised if its cations' strongest Bragg peak is over half a perfect crystal's. Glassy ones have 0.15 to 0.4 of it, and some lie between.", "The hybrid's gaps of these glasses can miss those of real films by about 2 eV either way. Silica's is 9.9 eV against a measured 8.9 (Afanas'ev and Stesmans, 2000), and MgO's barriers on GaN are 2.3 eV for holes and 0.1 for electrons, against a measured 1.2 and 2.8 (Supardan and colleagues, 2019)."], "quench_ps": 14.4, "partly_crystallised": false, "strongest_bragg_peak_of_the_cations": 0.197, "barriers_ev": {"electrons": 1.716, "holes": 2.73}, "r2scan_gap_at_one_k_point_ev": 3.108, "largest_force_left_ev_angstrom": 0.053, "structure_from_learned_potential": {"lattice_angstrom": [[9.228, 5.328, 0.0], [-9.228, 5.328, 0.0], [0.0, 0.0, 43.93]], "sites_fractional": [["Si", 0.0041, 0.5019, 0.6228], ["Si", 0.16, 0.8288, 0.6248], ["Si", 0.9893, 0.987, 0.6268], ["Si", 0.1728, 0.3349, 0.6257], ["Si", 0.3334, 0.6734, 0.623], ["Si", 0.3335, 0.1633, 0.6244], ["Si", 0.4982, 0.4999, 0.6238], ["Si", 0.6621, 0.8432, 0.6254], ["Si", 0.5041, 0.0073, 0.6215], ["Si", 0.6647, 0.3354, 0.6224], ["Si", 0.8257, 0.663, 0.623], ["Si", 0.8393, 0.1766, 0.6224], ["C", 0.1659, 0.6681, 0.6087], ["C", 0.3304, 0.9967, 0.6099], ["C", 0.1626, 0.1606, 0.6122], ["C", 0.3342, 0.5041, 0.6101], ["C", 0.4989, 0.8375, 0.6085], ["C", 0.4971, 0.3331, 0.6086], ["C", 0.6625, 0.6717, 0.6104], ["C", 0.8325, 0.0036, 0.6107], ["C", 0.6702, 0.1724, 0.6081], ["C", 0.8337, 0.5, 0.6096], ["C", 0.9958, 0.8288, 0.6095], ["C", 0.0066, 0.3369, 0.6094], ["Si", 0.1665, 0.6671, 0.5662], ["Si", 0.3322, 0.999, 0.5666], ["Si", 0.1655, 0.1651, 0.5678], ["Si", 0.3334, 0.5006, 0.5669], ["Si", 0.5, 0.8337, 0.5661], ["Si", 0.499, 0.3331, 0.5662], ["Si", 0.6656, 0.6681, 0.5669], ["Si", 0.8333, 0.0002, 0.5671], ["Si", 0.6673, 0.1677, 0.5657], ["Si", 0.8335, 0.5001, 0.5664], ["Si", 0.9995, 0.8328, 0.5667], ["Si", 0.0017, 0.3339, 0.5664], ["C", 0.1667, 0.5, 0.5523], ["C", 0.3333, 0.8333, 0.5523], ["C", 0.1667, 1.0, 0.5523], ["C", 0.3333, 0.3333, 0.5523], ["C", 0.5, 0.6667, 0.5523], ["C", 0.5, 0.1667, 0.5523], ["C", 0.6667, 0.5, 0.5523], ["C", 0.8333, 0.8333, 0.5523], ["C", 0.6667, 1.0, 0.5523], ["C", 0.8333, 0.3333, 0.5523], ["C", 0.0, 0.6667, 0.5523], ["C", 0.0, 0.1667, 0.5523], ["Si", 0.1667, 0.5, 0.5092], ["Si", 0.3333, 0.8333, 0.5092], ["Si", 0.1667, 1.0, 0.5092], ["Si", 0.3333, 0.3333, 0.5092], ["Si", 0.5, 0.6667, 0.5092], ["Si", 0.5, 0.1667, 0.5092], ["Si", 0.6667, 0.5, 0.5092], ["Si", 0.8333, 0.8333, 0.5092], ["Si", 0.6667, 1.0, 0.5092], ["Si", 0.8333, 0.3333, 0.5092], ["Si", 0.0, 0.6667, 0.5092], ["Si", 0.0, 0.1667, 0.5092], ["C", 0.1667, 0.6667, 0.4948], ["C", 0.3333, 0.0, 0.4948], ["C", 0.1667, 0.1667, 0.4948], ["C", 0.3333, 0.5, 0.4948], ["C", 0.5, 0.8333, 0.4948], ["C", 0.5, 0.3333, 0.4948], ["C", 0.6667, 0.6667, 0.4948], ["C", 0.8333, 0.0, 0.4948], ["C", 0.6667, 0.1667, 0.4948], ["C", 0.8333, 0.5, 0.4948], ["C", 0.0, 0.8333, 0.4948], ["C", 0.0, 0.3333, 0.4948], ["Si", 0.1667, 0.6667, 0.4519], ["Si", 0.3333, 0.0, 0.4519], ["Si", 0.1667, 0.1667, 0.4519], ["Si", 0.3333, 0.5, 0.4519], ["Si", 0.5, 0.8333, 0.4519], ["Si", 0.5, 0.3333, 0.4519], ["Si", 0.6667, 0.6667, 0.4519], ["Si", 0.8333, 0.0, 0.4519], ["Si", 0.6667, 0.1667, 0.4519], ["Si", 0.8333, 0.5, 0.4519], ["Si", 0.0, 0.8333, 0.4519], ["Si", 0.0, 0.3333, 0.4519], ["C", 1.0, 0.5, 0.4377], ["C", 0.1667, 0.8333, 0.4377], ["C", 0.0, 0.0, 0.4377], ["C", 0.1667, 0.3333, 0.4377], ["C", 0.3333, 0.6667, 0.4377], ["C", 0.3333, 0.1667, 0.4377], ["C", 0.5, 0.5, 0.4377], ["C", 0.6667, 0.8333, 0.4377], ["C", 0.5, 1.0, 0.4377], ["C", 0.6667, 0.3333, 0.4377], ["C", 0.8333, 0.6667, 0.4377], ["C", 0.8333, 0.1667, 0.4377], ["Si", 1.0, 0.5, 0.3946], ["Si", 0.1667, 0.8333, 0.3946], ["Si", 0.0, 0.0, 0.3946], ["Si", 0.1667, 0.3333, 0.3946], ["Si", 0.3333, 0.6667, 0.3946], ["Si", 0.3333, 0.1667, 0.3946], ["Si", 0.5, 0.5, 0.3946], ["Si", 0.6667, 0.8333, 0.3946], ["Si", 0.5, 1.0, 0.3946], ["Si", 0.6667, 0.3333, 0.3946], ["Si", 0.8333, 0.6667, 0.3946], ["Si", 0.8333, 0.1667, 0.3946], ["C", 0.1667, 0.6667, 0.3802], ["C", 0.3333, 0.0, 0.3802], ["C", 0.1667, 0.1667, 0.3802], ["C", 0.3333, 0.5, 0.3802], ["C", 0.5, 0.8333, 0.3802], ["C", 0.5, 0.3333, 0.3802], ["C", 0.6667, 0.6667, 0.3802], ["C", 0.8333, 0.0, 0.3802], ["C", 0.6667, 0.1667, 0.3802], ["C", 0.8333, 0.5, 0.3802], ["C", 0.0, 0.8333, 0.3802], ["C", 0.0, 0.3333, 0.3802], ["H", 0.1667, 0.6667, 0.3558], ["H", 0.3333, 0.0, 0.3558], ["H", 0.1667, 0.1667, 0.3558], ["H", 0.3333, 0.5, 0.3558], ["H", 0.5, 0.8333, 0.3558], ["H", 0.5, 0.3333, 0.3558], ["H", 0.6667, 0.6667, 0.3558], ["H", 0.8333, 0.0, 0.3558], ["H", 0.6667, 0.1667, 0.3558], ["H", 0.8333, 0.5, 0.3558], ["H", 0.0, 0.8333, 0.3558], ["H", 0.0, 0.3333, 0.3558], ["Si", 0.9975, 0.497, 0.0015], ["Si", 0.1643, 0.8404, 0.9999], ["Si", 0.9957, 0.9996, 0.0013], ["Si", 0.1679, 0.3339, 0.9976], ["Si", 0.3296, 0.6668, 0.9985], ["Si", 0.3299, 0.1699, 0.9988], ["Si", 0.5067, 0.5045, 0.9993], ["Si", 0.6672, 0.8331, 0.001], ["Si", 0.493, 0.0034, 0.0009], ["Si", 0.6666, 0.3351, 1.0], ["Si", 0.8362, 0.6725, 0.0001], ["Si", 0.8227, 0.1577, 0.0003], ["C", 0.1653, 0.6698, 0.0134], ["C", 0.3296, 0.0037, 0.0148], ["C", 0.1647, 0.1683, 0.0136], ["C", 0.3345, 0.5017, 0.0127], ["C", 0.4977, 0.8345, 0.0128], ["C", 0.498, 0.3342, 0.0135], ["C", 0.6682, 0.6683, 0.0152], ["C", 0.8306, 0.9989, 0.0158], ["C", 0.6633, 0.1672, 0.0149], ["C", 0.8328, 0.5028, 0.0141], ["C", 0.9995, 0.8352, 0.0154], ["C", 0.9971, 0.3275, 0.0134], ["Si", 0.1667, 0.6676, 0.0569], ["Si", 0.3325, 0.0009, 0.0575], ["Si", 0.1666, 0.1674, 0.0569], ["Si", 0.3335, 0.5002, 0.0565], ["Si", 0.4994, 0.8332, 0.0568], ["Si", 0.4993, 0.3333, 0.0569], ["Si", 0.667, 0.6668, 0.0576], ["Si", 0.833, 0.9999, 0.058], ["Si", 0.6663, 0.1669, 0.0575], ["Si", 0.8331, 0.5007, 0.0572], ["Si", 0.9999, 0.8334, 0.0578], ["Si", 0.9997, 0.3316, 0.0568], ["C", 0.1667, 0.5, 0.0715], ["C", 0.3333, 0.8333, 0.0715], ["C", 0.1667, 1.0, 0.0715], ["C", 0.3333, 0.3333, 0.0715], ["C", 0.5, 0.6667, 0.0715], ["C", 0.5, 0.1667, 0.0715], ["C", 0.6667, 0.5, 0.0715], ["C", 0.8333, 0.8333, 0.0715], ["C", 0.6667, 1.0, 0.0715], ["C", 0.8333, 0.3333, 0.0715], ["C", 0.0, 0.6667, 0.0715], ["C", 0.0, 0.1667, 0.0715], ["Si", 0.1667, 0.5, 0.1146], ["Si", 0.3333, 0.8333, 0.1146], ["Si", 0.1667, 1.0, 0.1146], ["Si", 0.3333, 0.3333, 0.1146], ["Si", 0.5, 0.6667, 0.1146], ["Si", 0.5, 0.1667, 0.1146], ["Si", 0.6667, 0.5, 0.1146], ["Si", 0.8333, 0.8333, 0.1146], ["Si", 0.6667, 1.0, 0.1146], ["Si", 0.8333, 0.3333, 0.1146], ["Si", 0.0, 0.6667, 0.1146], ["Si", 0.0, 0.1667, 0.1146], ["C", 0.1667, 0.6667, 0.129], ["C", 0.3333, 0.0, 0.129], ["C", 0.1667, 0.1667, 0.129], ["C", 0.3333, 0.5, 0.129], ["C", 0.5, 0.8333, 0.129], ["C", 0.5, 0.3333, 0.129], ["C", 0.6667, 0.6667, 0.129], ["C", 0.8333, 0.0, 0.129], ["C", 0.6667, 0.1667, 0.129], ["C", 0.8333, 0.5, 0.129], ["C", 0.0, 0.8333, 0.129], ["C", 0.0, 0.3333, 0.129], ["Si", 0.1667, 0.6667, 0.172], ["Si", 0.3333, 0.0, 0.172], ["Si", 0.1667, 0.1667, 0.172], ["Si", 0.3333, 0.5, 0.172], ["Si", 0.5, 0.8333, 0.172], ["Si", 0.5, 0.3333, 0.172], ["Si", 0.6667, 0.6667, 0.172], ["Si", 0.8333, 0.0, 0.172], ["Si", 0.6667, 0.1667, 0.172], ["Si", 0.8333, 0.5, 0.172], ["Si", 0.0, 0.8333, 0.172], ["Si", 0.0, 0.3333, 0.172], ["C", 1.0, 0.5, 0.1862], ["C", 0.1667, 0.8333, 0.1862], ["C", 0.0, 0.0, 0.1862], ["C", 0.1667, 0.3333, 0.1862], ["C", 0.3333, 0.6667, 0.1862], ["C", 0.3333, 0.1667, 0.1862], ["C", 0.5, 0.5, 0.1862], ["C", 0.6667, 0.8333, 0.1862], ["C", 0.5, 1.0, 0.1862], ["C", 0.6667, 0.3333, 0.1862], ["C", 0.8333, 0.6667, 0.1862], ["C", 0.8333, 0.1667, 0.1862], ["Si", 1.0, 0.5, 0.2293], ["Si", 0.1667, 0.8333, 0.2293], ["Si", 0.0, 0.0, 0.2293], ["Si", 0.1667, 0.3333, 0.2293], ["Si", 0.3333, 0.6667, 0.2293], ["Si", 0.3333, 0.1667, 0.2293], ["Si", 0.5, 0.5, 0.2293], ["Si", 0.6667, 0.8333, 0.2293], ["Si", 0.5, 1.0, 0.2293], ["Si", 0.6667, 0.3333, 0.2293], ["Si", 0.8333, 0.6667, 0.2293], ["Si", 0.8333, 0.1667, 0.2293], ["C", 0.1667, 0.6667, 0.2436], ["C", 0.3333, 0.0, 0.2436], ["C", 0.1667, 0.1667, 0.2436], ["C", 0.3333, 0.5, 0.2436], ["C", 0.5, 0.8333, 0.2436], ["C", 0.5, 0.3333, 0.2436], ["C", 0.6667, 0.6667, 0.2436], ["C", 0.8333, 0.0, 0.2436], ["C", 0.6667, 0.1667, 0.2436], ["C", 0.8333, 0.5, 0.2436], ["C", 0.0, 0.8333, 0.2436], ["C", 0.0, 0.3333, 0.2436], ["H", 0.1667, 0.6667, 0.268], ["H", 0.3333, 0.0, 0.268], ["H", 0.1667, 0.1667, 0.268], ["H", 0.3333, 0.5, 0.268], ["H", 0.5, 0.8333, 0.268], ["H", 0.5, 0.3333, 0.268], ["H", 0.6667, 0.6667, 0.268], ["H", 0.8333, 0.0, 0.268], ["H", 0.6667, 0.1667, 0.268], ["H", 0.8333, 0.5, 0.268], ["H", 0.0, 0.8333, 0.268], ["H", 0.0, 0.3333, 0.268], ["O", 0.7999, 0.8043, 0.8693], ["Be", 0.3433, 0.372, 0.6774], ["O", 0.3959, 0.3731, 0.9134], ["O", 0.332, 0.7053, 0.6603], ["Be", 0.8246, 0.9833, 0.9499], ["O", 0.4607, 0.3289, 0.756], ["Be", 0.3946, 0.7033, 0.9295], ["Be", 0.8813, 0.0762, 0.8394], ["Be", 0.8479, 0.7821, 0.8379], ["O", 0.1631, 0.6881, 0.71], ["O", 0.5517, 0.471, 0.8093], ["O", 0.7198, 0.9756, 0.8317], ["O", 0.4409, 0.8859, 0.7073], ["O", 0.025, 0.5034, 0.6603], ["Be", 0.4615, 0.3044, 0.7905], ["Be", 0.0578, 0.5397, 0.7248], ["Be", 0.9147, 0.3476, 0.7497], ["O", 0.639, 0.1629, 0.919], ["O", 0.479, 0.0172, 0.9639], ["Be", 0.1358, 0.2019, 0.8733], ["O", 0.2872, 0.2286, 0.8091], ["O", 0.9319, 0.21, 0.7614], ["O", 0.5281, 0.5651, 0.8602], ["O", 0.4144, 0.6416, 0.8089], ["Be", 0.7904, 0.6071, 0.7282], ["Ta", 0.1242, 0.4963, 0.932], ["Be", 0.6553, 0.6774, 0.8814], ["Be", 0.779, 0.4445, 0.8848], ["Be", 0.5384, 0.0477, 0.7201], ["Ta", 0.126, 0.2193, 0.7894], ["O", 0.8983, 0.5976, 0.8759], ["Be", 0.4296, 0.0446, 0.8115], ["Be", 0.0786, 0.0263, 0.7283], ["O", 0.1939, 0.6736, 0.8139], ["Be", 0.5342, 0.614, 0.8238], ["Be", 0.1542, 0.4161, 0.8449], ["O", 0.3485, 0.2975, 0.707], ["O", 0.771, 0.3337, 0.7634], ["O", 0.5471, 0.5302, 0.9628], ["O", 0.5787, 0.0526, 0.7554], ["O", 0.8758, 0.5132, 0.8117], ["O", 0.4939, 0.1673, 0.7083], ["O", 0.2009, 0.3453, 0.6621], ["Be", 0.0006, 0.8524, 0.9492], ["O", 0.7812, 0.1077, 0.9638], ["Be", 0.4788, 0.3187, 0.8925], ["O", 0.5535, 0.057, 0.8648], ["O", 0.6383, 0.4015, 0.9065], ["O", 0.0579, 0.4733, 0.8577], ["Be", 0.8771, 0.8818, 0.899], ["Be", 0.5117, 0.9012, 0.7734], ["Be", 0.6898, 0.6907, 0.9501], ["Be", 0.7088, 0.0473, 0.6737], ["O", 0.2391, 0.3663, 0.8645], ["O", 0.9979, 0.7982, 0.8304], ["Be", 0.3145, 0.0174, 0.9472], ["O", 0.7158, 0.7325, 0.8129], ["Ta", 0.7902, 0.037, 0.7436], ["Be", 0.4697, 0.8535, 0.6747], ["O", 0.1629, 0.8019, 0.8706], ["Be", 0.1454, 0.9214, 0.8463], ["O", 0.45, 0.2799, 0.8593], ["Be", 0.6557, 0.4888, 0.6754], ["O", 0.8417, 0.1968, 0.6603], ["O", 0.0087, 0.8599, 0.9118], ["O", 0.6725, 0.3362, 0.9638], ["O", 0.0029, 0.4797, 0.9652], ["O", 0.3137, 0.6568, 0.9611], ["O", 0.5303, 0.0311, 0.6591], ["Be", 0.7138, 0.8765, 0.8052], ["Ta", 0.0192, 0.6204, 0.8384], ["O", 0.643, 0.6545, 0.9157], ["O", 0.3184, 0.1662, 0.9608], ["O", 0.6414, 0.8772, 0.662], ["O", 0.1775, 0.9866, 0.7097], ["Be", 0.9457, 0.3273, 0.8761], ["O", 0.4707, 0.9206, 0.8073], ["O", 0.6511, 0.3349, 0.6599], ["O", 0.7786, 0.5921, 0.7647], ["O", 0.1614, 0.8744, 0.9628], ["Be", 0.5472, 0.4929, 0.9275], ["O", 0.7934, 0.3157, 0.8743], ["O", 0.6843, 0.8301, 0.9634], ["Be", 0.6901, 0.598, 0.7914], ["O", 0.9977, 0.3218, 0.9118], ["Be", 0.1553, 0.0271, 0.9004], ["O", 0.4356, 0.849, 0.9155], ["Be", 0.5101, 0.4246, 0.8434], ["O", 0.8459, 0.7017, 0.9626], ["Be", 0.366, 0.7579, 0.8228], ["Be", 0.3201, 0.1305, 0.6985], ["Be", 0.6678, 0.1745, 0.8852], ["Be", 0.9336, 0.3542, 0.6796], ["Ta", 0.2449, 0.5619, 0.7801], ["Be", 0.6231, 0.2012, 0.7719], ["Be", 0.251, 0.2606, 0.937], ["O", 0.1558, 0.0655, 0.8633], ["Be", 0.6542, 0.3037, 0.9312], ["Be", 0.1671, 0.6674, 0.6732], ["O", 0.6674, 0.8892, 0.7723], ["O", 0.7934, 0.6401, 0.6598], ["Ta", 0.3725, 0.9108, 0.8836], ["O", 0.3085, 0.008, 0.8343], ["O", 0.36, 0.1576, 0.661], ["O", 0.1413, 0.7987, 0.6619], ["O", 0.9755, 0.0741, 0.8113], ["Be", 0.5227, 0.3378, 0.7233], ["O", 0.9282, 0.7348, 0.7094], ["O", 0.9741, 0.9838, 0.9642], ["Be", 0.3498, 0.4649, 0.8889], ["O", 0.1321, 0.1634, 0.911], ["Be", 0.309, 0.1548, 0.8421], ["O", 0.2677, 0.4191, 0.7598], ["O", 0.7099, 0.0702, 0.7083], ["O", 0.9521, 0.9331, 0.662], ["O", 0.09, 0.6329, 0.9161], ["O", 0.1837, 0.3404, 0.9599], ["Be", 0.6326, 0.0851, 0.9478], ["Be", 0.5669, 0.9514, 0.8401], ["O", 0.948, 0.3884, 0.7132], ["O", 0.6595, 0.4835, 0.7105], ["Be", 0.5197, 0.1793, 0.6728], ["Be", 0.8163, 0.4795, 0.7784], ["O", 0.4165, 0.7974, 0.8559], ["O", 0.9648, 0.1778, 0.8667], ["O", 0.3035, 0.0216, 0.9104], ["O", 0.1362, 0.39, 0.8096], ["Be", 0.0991, 0.8205, 0.7008], ["O", 0.5197, 0.1943, 0.7973], ["Be", 0.9716, 0.1538, 0.9066], ["Be", 0.8881, 0.7832, 0.679], ["Be", 0.3165, 0.3083, 0.742], ["O", 0.0637, 0.5146, 0.7596], ["Be", 0.3183, 0.7751, 0.7258], ["O", 0.3574, 0.7468, 0.7584], ["O", 0.3128, 0.5622, 0.9102], ["O", 0.8485, 0.996, 0.915], ["Be", 0.0318, 0.7221, 0.8971], ["O", 0.1607, 0.1525, 0.752], ["O", 0.4977, 0.4803, 0.6613], ["O", 0.9107, 0.9761, 0.7293]]}, "structure_after_r2scan": {"lattice_angstrom": [[9.228, 5.328, 0.0], [-9.228, 5.328, 0.0], [0.0, 0.0, 43.93]], "sites_fractional": [["Si", 0.0051, 0.4998, 0.6231], ["Si", 0.1619, 0.8271, 0.625], ["Si", 0.9904, 0.9861, 0.6266], ["Si", 0.1736, 0.3337, 0.6259], ["Si", 0.3357, 0.6726, 0.6228], ["Si", 0.3346, 0.1623, 0.6244], ["Si", 0.4991, 0.4981, 0.6239], ["Si", 0.6642, 0.8419, 0.6245], ["Si", 0.5018, 0.0042, 0.6212], ["Si", 0.6655, 0.3331, 0.6223], ["Si", 0.8259, 0.6607, 0.6227], ["Si", 0.84, 0.1736, 0.6224], ["C", 0.1669, 0.6667, 0.6089], ["C", 0.3294, 0.9954, 0.6096], ["C", 0.1633, 0.1598, 0.6124], ["C", 0.3351, 0.5027, 0.6102], ["C", 0.5002, 0.8363, 0.6083], ["C", 0.4981, 0.3318, 0.6085], ["C", 0.6632, 0.6701, 0.6102], ["C", 0.8344, 0.0022, 0.6102], ["C", 0.6705, 0.1697, 0.6085], ["C", 0.8348, 0.4983, 0.6096], ["C", 0.9969, 0.8273, 0.61], ["C", 0.0069, 0.3352, 0.6094], ["Si", 0.1665, 0.6668, 0.5663], ["Si", 0.3317, 0.9985, 0.5666], ["Si", 0.1655, 0.1648, 0.5679], ["Si", 0.3336, 0.5004, 0.5669], ["Si", 0.5001, 0.8335, 0.5659], ["Si", 0.4992, 0.3329, 0.5663], ["Si", 0.6655, 0.6677, 0.5668], ["Si", 0.8338, 0.0002, 0.5669], ["Si", 0.6675, 0.1674, 0.5659], ["Si", 0.8338, 0.4997, 0.5665], ["Si", 0.9999, 0.8325, 0.5669], ["Si", 0.0018, 0.3337, 0.5665], ["C", 0.1667, 0.5, 0.5523], ["C", 0.3333, 0.8333, 0.5523], ["C", 0.1667, 1.0, 0.5523], ["C", 0.3333, 0.3333, 0.5523], ["C", 0.5, 0.6667, 0.5523], ["C", 0.5, 0.1667, 0.5523], ["C", 0.6667, 0.5, 0.5523], ["C", 0.8333, 0.8333, 0.5523], ["C", 0.6667, 1.0, 0.5523], ["C", 0.8333, 0.3333, 0.5523], ["C", 0.0, 0.6667, 0.5523], ["C", 0.0, 0.1667, 0.5523], ["Si", 0.1667, 0.5, 0.5092], ["Si", 0.3333, 0.8333, 0.5092], ["Si", 0.1667, 1.0, 0.5092], ["Si", 0.3333, 0.3333, 0.5092], ["Si", 0.5, 0.6667, 0.5092], ["Si", 0.5, 0.1667, 0.5092], ["Si", 0.6667, 0.5, 0.5092], ["Si", 0.8333, 0.8333, 0.5092], ["Si", 0.6667, 1.0, 0.5092], ["Si", 0.8333, 0.3333, 0.5092], ["Si", 0.0, 0.6667, 0.5092], ["Si", 0.0, 0.1667, 0.5092], ["C", 0.1667, 0.6667, 0.4948], ["C", 0.3333, 0.0, 0.4948], ["C", 0.1667, 0.1667, 0.4948], ["C", 0.3333, 0.5, 0.4948], ["C", 0.5, 0.8333, 0.4948], ["C", 0.5, 0.3333, 0.4948], ["C", 0.6667, 0.6667, 0.4948], ["C", 0.8333, 0.0, 0.4948], ["C", 0.6667, 0.1667, 0.4948], ["C", 0.8333, 0.5, 0.4948], ["C", 0.0, 0.8333, 0.4948], ["C", 0.0, 0.3333, 0.4948], ["Si", 0.1667, 0.6667, 0.4519], ["Si", 0.3333, 0.0, 0.4519], ["Si", 0.1667, 0.1667, 0.4519], ["Si", 0.3333, 0.5, 0.4519], ["Si", 0.5, 0.8333, 0.4519], ["Si", 0.5, 0.3333, 0.4519], ["Si", 0.6667, 0.6667, 0.4519], ["Si", 0.8333, 0.0, 0.4519], ["Si", 0.6667, 0.1667, 0.4519], ["Si", 0.8333, 0.5, 0.4519], ["Si", 0.0, 0.8333, 0.4519], ["Si", 0.0, 0.3333, 0.4519], ["C", 1.0, 0.5, 0.4377], ["C", 0.1667, 0.8333, 0.4377], ["C", 0.0, 0.0, 0.4377], ["C", 0.1667, 0.3333, 0.4377], ["C", 0.3333, 0.6667, 0.4377], ["C", 0.3333, 0.1667, 0.4377], ["C", 0.5, 0.5, 0.4377], ["C", 0.6667, 0.8333, 0.4377], ["C", 0.5, 1.0, 0.4377], ["C", 0.6667, 0.3333, 0.4377], ["C", 0.8333, 0.6667, 0.4377], ["C", 0.8333, 0.1667, 0.4377], ["Si", 1.0, 0.5, 0.3946], ["Si", 0.1667, 0.8333, 0.3946], ["Si", 0.0, 0.0, 0.3946], ["Si", 0.1667, 0.3333, 0.3946], ["Si", 0.3333, 0.6667, 0.3946], ["Si", 0.3333, 0.1667, 0.3946], ["Si", 0.5, 0.5, 0.3946], ["Si", 0.6667, 0.8333, 0.3946], ["Si", 0.5, 1.0, 0.3946], ["Si", 0.6667, 0.3333, 0.3946], ["Si", 0.8333, 0.6667, 0.3946], ["Si", 0.8333, 0.1667, 0.3946], ["C", 0.1667, 0.6667, 0.3802], ["C", 0.3333, 0.0, 0.3802], ["C", 0.1667, 0.1667, 0.3802], ["C", 0.3333, 0.5, 0.3802], ["C", 0.5, 0.8333, 0.3802], ["C", 0.5, 0.3333, 0.3802], ["C", 0.6667, 0.6667, 0.3802], ["C", 0.8333, 0.0, 0.3802], ["C", 0.6667, 0.1667, 0.3802], ["C", 0.8333, 0.5, 0.3802], ["C", 0.0, 0.8333, 0.3802], ["C", 0.0, 0.3333, 0.3802], ["H", 0.1667, 0.6667, 0.3558], ["H", 0.3333, 0.0, 0.3558], ["H", 0.1667, 0.1667, 0.3558], ["H", 0.3333, 0.5, 0.3558], ["H", 0.5, 0.8333, 0.3558], ["H", 0.5, 0.3333, 0.3558], ["H", 0.6667, 0.6667, 0.3558], ["H", 0.8333, 0.0, 0.3558], ["H", 0.6667, 0.1667, 0.3558], ["H", 0.8333, 0.5, 0.3558], ["H", 0.0, 0.8333, 0.3558], ["H", 0.0, 0.3333, 0.3558], ["Si", 0.9983, 0.4955, 0.0015], ["Si", 0.1657, 0.8383, 0.0002], ["Si", 0.9975, 0.9985, 0.0014], ["Si", 0.1693, 0.3321, 0.9983], ["Si", 0.3304, 0.6653, 0.999], ["Si", 0.3308, 0.1681, 0.9992], ["Si", 0.5064, 0.5046, 0.0002], ["Si", 0.6687, 0.8327, 0.0009], ["Si", 0.4948, 0.0023, 0.0009], ["Si", 0.6668, 0.334, 0.9995], ["Si", 0.8372, 0.6712, 0.0002], ["Si", 0.8248, 0.1573, 0.0004], ["C", 0.1658, 0.6681, 0.0135], ["C", 0.3312, 0.0023, 0.0149], ["C", 0.1657, 0.1667, 0.0139], ["C", 0.3347, 0.5007, 0.0132], ["C", 0.4988, 0.8336, 0.0127], ["C", 0.499, 0.3338, 0.0134], ["C", 0.6694, 0.6681, 0.0154], ["C", 0.8322, 0.9984, 0.0158], ["C", 0.6646, 0.1667, 0.0147], ["C", 0.8335, 0.5013, 0.0138], ["C", 0.0007, 0.8341, 0.0155], ["C", 0.9982, 0.3268, 0.0135], ["Si", 0.1666, 0.6673, 0.057], ["Si", 0.3328, 0.0007, 0.0575], ["Si", 0.1666, 0.1669, 0.0571], ["Si", 0.3335, 0.4999, 0.0567], ["Si", 0.4997, 0.833, 0.0568], ["Si", 0.4995, 0.3331, 0.0568], ["Si", 0.6675, 0.667, 0.0577], ["Si", 0.8332, 0.9997, 0.0579], ["Si", 0.6664, 0.1668, 0.0574], ["Si", 0.8331, 0.5004, 0.0571], ["Si", 0.0, 0.8332, 0.0578], ["Si", 0.9996, 0.3311, 0.0569], ["C", 0.1667, 0.5, 0.0715], ["C", 0.3333, 0.8333, 0.0715], ["C", 0.1667, 1.0, 0.0715], ["C", 0.3333, 0.3333, 0.0715], ["C", 0.5, 0.6667, 0.0715], ["C", 0.5, 0.1667, 0.0715], ["C", 0.6667, 0.5, 0.0715], ["C", 0.8333, 0.8333, 0.0715], ["C", 0.6667, 1.0, 0.0715], ["C", 0.8333, 0.3333, 0.0715], ["C", 0.0, 0.6667, 0.0715], ["C", 0.0, 0.1667, 0.0715], ["Si", 0.1667, 0.5, 0.1146], ["Si", 0.3333, 0.8333, 0.1146], ["Si", 0.1667, 1.0, 0.1146], ["Si", 0.3333, 0.3333, 0.1146], ["Si", 0.5, 0.6667, 0.1146], ["Si", 0.5, 0.1667, 0.1146], ["Si", 0.6667, 0.5, 0.1146], ["Si", 0.8333, 0.8333, 0.1146], ["Si", 0.6667, 1.0, 0.1146], ["Si", 0.8333, 0.3333, 0.1146], ["Si", 0.0, 0.6667, 0.1146], ["Si", 0.0, 0.1667, 0.1146], ["C", 0.1667, 0.6667, 0.129], ["C", 0.3333, 0.0, 0.129], ["C", 0.1667, 0.1667, 0.129], ["C", 0.3333, 0.5, 0.129], ["C", 0.5, 0.8333, 0.129], ["C", 0.5, 0.3333, 0.129], ["C", 0.6667, 0.6667, 0.129], ["C", 0.8333, 0.0, 0.129], ["C", 0.6667, 0.1667, 0.129], ["C", 0.8333, 0.5, 0.129], ["C", 0.0, 0.8333, 0.129], ["C", 0.0, 0.3333, 0.129], ["Si", 0.1667, 0.6667, 0.172], ["Si", 0.3333, 0.0, 0.172], ["Si", 0.1667, 0.1667, 0.172], ["Si", 0.3333, 0.5, 0.172], ["Si", 0.5, 0.8333, 0.172], ["Si", 0.5, 0.3333, 0.172], ["Si", 0.6667, 0.6667, 0.172], ["Si", 0.8333, 0.0, 0.172], ["Si", 0.6667, 0.1667, 0.172], ["Si", 0.8333, 0.5, 0.172], ["Si", 0.0, 0.8333, 0.172], ["Si", 0.0, 0.3333, 0.172], ["C", 1.0, 0.5, 0.1862], ["C", 0.1667, 0.8333, 0.1862], ["C", 0.0, 0.0, 0.1862], ["C", 0.1667, 0.3333, 0.1862], ["C", 0.3333, 0.6667, 0.1862], ["C", 0.3333, 0.1667, 0.1862], ["C", 0.5, 0.5, 0.1862], ["C", 0.6667, 0.8333, 0.1862], ["C", 0.5, 1.0, 0.1862], ["C", 0.6667, 0.3333, 0.1862], ["C", 0.8333, 0.6667, 0.1862], ["C", 0.8333, 0.1667, 0.1862], ["Si", 1.0, 0.5, 0.2293], ["Si", 0.1667, 0.8333, 0.2293], ["Si", 0.0, 0.0, 0.2293], ["Si", 0.1667, 0.3333, 0.2293], ["Si", 0.3333, 0.6667, 0.2293], ["Si", 0.3333, 0.1667, 0.2293], ["Si", 0.5, 0.5, 0.2293], ["Si", 0.6667, 0.8333, 0.2293], ["Si", 0.5, 1.0, 0.2293], ["Si", 0.6667, 0.3333, 0.2293], ["Si", 0.8333, 0.6667, 0.2293], ["Si", 0.8333, 0.1667, 0.2293], ["C", 0.1667, 0.6667, 0.2436], ["C", 0.3333, 0.0, 0.2436], ["C", 0.1667, 0.1667, 0.2436], ["C", 0.3333, 0.5, 0.2436], ["C", 0.5, 0.8333, 0.2436], ["C", 0.5, 0.3333, 0.2436], ["C", 0.6667, 0.6667, 0.2436], ["C", 0.8333, 0.0, 0.2436], ["C", 0.6667, 0.1667, 0.2436], ["C", 0.8333, 0.5, 0.2436], ["C", 0.0, 0.8333, 0.2436], ["C", 0.0, 0.3333, 0.2436], ["H", 0.1667, 0.6667, 0.268], ["H", 0.3333, 0.0, 0.268], ["H", 0.1667, 0.1667, 0.268], ["H", 0.3333, 0.5, 0.268], ["H", 0.5, 0.8333, 0.268], ["H", 0.5, 0.3333, 0.268], ["H", 0.6667, 0.6667, 0.268], ["H", 0.8333, 0.0, 0.268], ["H", 0.6667, 0.1667, 0.268], ["H", 0.8333, 0.5, 0.268], ["H", 0.0, 0.8333, 0.268], ["H", 0.0, 0.3333, 0.268], ["O", 0.8157, 0.7991, 0.8696], ["Be", 0.346, 0.3702, 0.6775], ["O", 0.4074, 0.3697, 0.9137], ["O", 0.3398, 0.7084, 0.6598], ["Be", 0.8297, 0.9816, 0.9499], ["O", 0.4736, 0.3202, 0.7558], ["Be", 0.3981, 0.699, 0.9303], ["Be", 0.8933, 0.067, 0.8403], ["Be", 0.8653, 0.7774, 0.8381], ["O", 0.1872, 0.6644, 0.7098], ["O", 0.5701, 0.4651, 0.8081], ["O", 0.7326, 0.9652, 0.8326], ["O", 0.4539, 0.8858, 0.7077], ["O", 0.0298, 0.4996, 0.6606], ["Be", 0.4796, 0.2994, 0.7902], ["Be", 0.0806, 0.5239, 0.7249], ["Be", 0.9296, 0.3398, 0.7503], ["O", 0.6497, 0.1614, 0.9187], ["O", 0.4818, 0.0163, 0.9636], ["Be", 0.1455, 0.194, 0.8735], ["O", 0.3031, 0.2227, 0.81], ["O", 0.9445, 0.2037, 0.7632], ["O", 0.5542, 0.5633, 0.8585], ["O", 0.4336, 0.6389, 0.8094], ["Be", 0.8037, 0.6051, 0.7271], ["Ta", 0.1278, 0.4905, 0.9329], ["Be", 0.6683, 0.6728, 0.8813], ["Be", 0.7956, 0.44, 0.8832], ["Be", 0.546, 0.0449, 0.7205], ["Ta", 0.1412, 0.2137, 0.791], ["O", 0.9148, 0.5947, 0.8749], ["Be", 0.4488, 0.0419, 0.8129], ["Be", 0.0912, 0.0261, 0.7301], ["O", 0.2127, 0.6701, 0.814], ["Be", 0.5546, 0.6107, 0.8235], ["Be", 0.1722, 0.4157, 0.845], ["O", 0.3551, 0.2969, 0.7072], ["O", 0.7869, 0.3298, 0.7635], ["O", 0.5446, 0.535, 0.9637], ["O", 0.5949, 0.0497, 0.7554], ["O", 0.8948, 0.5134, 0.811], ["O", 0.5044, 0.1655, 0.7082], ["O", 0.2022, 0.343, 0.6624], ["Be", 0.0069, 0.8505, 0.9496], ["O", 0.7853, 0.1068, 0.9637], ["Be", 0.5009, 0.3278, 0.8922], ["O", 0.5701, 0.0545, 0.8646], ["O", 0.6599, 0.3992, 0.9039], ["O", 0.0739, 0.4693, 0.8577], ["Be", 0.8887, 0.8791, 0.8992], ["Be", 0.526, 0.897, 0.7737], ["Be", 0.6962, 0.6926, 0.9504], ["Be", 0.7535, 0.0362, 0.6758], ["O", 0.2491, 0.3594, 0.8652], ["O", 0.0169, 0.7976, 0.8304], ["Be", 0.3225, 0.0138, 0.9478], ["O", 0.736, 0.7277, 0.8125], ["Ta", 0.8029, 0.0313, 0.7453], ["Be", 0.477, 0.8636, 0.6739], ["O", 0.1778, 0.7988, 0.8711], ["Be", 0.162, 0.9179, 0.847], ["O", 0.465, 0.2784, 0.8595], ["Be", 0.6582, 0.4835, 0.6751], ["O", 0.8542, 0.1904, 0.6605], ["O", 0.0188, 0.8563, 0.912], ["O", 0.6705, 0.3336, 0.9632], ["O", 0.0039, 0.4763, 0.9651], ["O", 0.3149, 0.6527, 0.9615], ["O", 0.5138, 0.0213, 0.6585], ["Be", 0.7261, 0.8677, 0.8058], ["Ta", 0.037, 0.6182, 0.838], ["O", 0.645, 0.6522, 0.9159], ["O", 0.3177, 0.1607, 0.9612], ["O", 0.651, 0.88, 0.6613], ["O", 0.1855, 0.9921, 0.7091], ["Be", 0.9609, 0.3231, 0.8759], ["O", 0.4863, 0.9165, 0.8078], ["O", 0.6524, 0.3306, 0.6598], ["O", 0.7971, 0.5893, 0.7637], ["O", 0.1646, 0.8705, 0.9631], ["Be", 0.5338, 0.5024, 0.9296], ["O", 0.81, 0.3104, 0.873], ["O", 0.6882, 0.8303, 0.9634], ["Be", 0.709, 0.5939, 0.7907], ["O", 0.0069, 0.316, 0.9119], ["Be", 0.1675, 0.0221, 0.9008], ["O", 0.446, 0.8452, 0.916], ["Be", 0.5293, 0.4212, 0.8425], ["O", 0.8481, 0.7006, 0.9626], ["Be", 0.3836, 0.7532, 0.8233], ["Be", 0.3268, 0.1347, 0.6978], ["Be", 0.6822, 0.1738, 0.8849], ["Be", 0.9489, 0.3488, 0.6796], ["Ta", 0.2644, 0.5598, 0.7801], ["Be", 0.6398, 0.1975, 0.7723], ["Be", 0.2508, 0.2468, 0.9391], ["O", 0.1701, 0.0612, 0.8638], ["Be", 0.6667, 0.3056, 0.9303], ["Be", 0.1767, 0.6628, 0.6739], ["O", 0.6781, 0.8819, 0.7734], ["O", 0.7926, 0.6371, 0.6596], ["Ta", 0.388, 0.9109, 0.8838], ["O", 0.3268, 0.0053, 0.8356], ["O", 0.3621, 0.1579, 0.6611], ["O", 0.1455, 0.7967, 0.6628], ["O", 0.9908, 0.068, 0.8127], ["Be", 0.5377, 0.3329, 0.7233], ["O", 0.9363, 0.7372, 0.7078], ["O", 0.9783, 0.9825, 0.9642], ["Be", 0.3426, 0.4467, 0.8919], ["O", 0.1409, 0.1572, 0.9115], ["Be", 0.3255, 0.1522, 0.8429], ["O", 0.2876, 0.4183, 0.76], ["O", 0.731, 0.0604, 0.7088], ["O", 0.9503, 0.9323, 0.6622], ["O", 0.0977, 0.6277, 0.9161], ["O", 0.1866, 0.3349, 0.9605], ["Be", 0.6371, 0.0833, 0.9478], ["Be", 0.5814, 0.9447, 0.841], ["O", 0.9645, 0.3746, 0.7137], ["O", 0.6698, 0.4808, 0.7102], ["Be", 0.5227, 0.172, 0.6723], ["Be", 0.8366, 0.4782, 0.7776], ["O", 0.4307, 0.7938, 0.8566], ["O", 0.9767, 0.1702, 0.8673], ["O", 0.3137, 0.0166, 0.911], ["O", 0.1564, 0.3872, 0.81], ["Be", 0.1, 0.8369, 0.6963], ["O", 0.5366, 0.1894, 0.7977], ["Be", 0.9797, 0.1479, 0.9066], ["Be", 0.8838, 0.7794, 0.6783], ["Be", 0.3304, 0.305, 0.7425], ["O", 0.0793, 0.5053, 0.7603], ["Be", 0.3358, 0.7642, 0.7252], ["O", 0.3769, 0.7438, 0.7585], ["O", 0.3195, 0.5552, 0.9115], ["O", 0.8555, 0.9911, 0.9149], ["Be", 0.0436, 0.7191, 0.8969], ["O", 0.1765, 0.151, 0.7532], ["O", 0.4997, 0.478, 0.6614], ["O", 0.9244, 0.9696, 0.732]]}, "definitions": "The barrier for holes is the channel's valence edge less the insulator's, and that for electrons is the insulator's conduction edge less the channel's. By our own rule, the glass's valence edge passes over one filled level for every 20 anions, which in oxides usually puts it 0.2 to 0.7 eV under the highest, and with nitrogen can put it further. Its conduction edge passes over up to as many empty levels that are spread over fewer than ten atoms.", "run_times": ["r²SCAN and HSE06 on the channel's crystal (8 atoms): 8 s on 16 vCPUs (Intel Xeon).", "melt, quench and vibrations of the glass with PET-MAD, 6 runs (139 atoms): 3,179 to 5,063 s each on 4 vCPUs (AMD EPYC).", "r²SCAN relaxation of the glass in the DFT code, 6 runs (139 atoms): 66 to 471 s each on 16 vCPUs (AMD EPYC, Intel Xeon).", "levels of the glass in the DFT code, once with HSE06 and twice with dielectric-dependent PBE0, 6 runs (139 atoms): 142 to 279 s each on 16 vCPUs (AMD EPYC, Intel Xeon).", "melt and quench of the insulator on the channel with PET-MAD, 10 runs (309 atoms): 1,184 to 1,861 s each on 16 vCPUs (AMD EPYC, Intel Xeon).", "r²SCAN relaxation of the stack in the DFT code, 10 runs (405 atoms): 203 to 634 s each on 16 vCPUs (Intel Xeon)."]}